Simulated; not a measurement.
{"formula": "HgOsO4", "space_group": "C2/c", "property": "magnetic ground state among collinear orders", "method": {"name": "r²SCAN+rVV10", "program": "dft", "known_error": "On oxides and halides that come out as metals without a U in our tests, it told rightly whether a magnet has a net moment or is an antiferromagnet in 25 of 44, and gave moments to 32 of 38 that have no magnetic order. Its competing phases and elements may have used any of our builds. Put on one zero, their energies agreed within 0.13 meV per atom in nine of ten, but about one magnetic run in fifty ended in another state."}, "notes": ["The values leave out spin–orbit coupling."], "structure": {"cell": {"a": 9.038, "b": 10.595, "c": 5.407, "beta": 120.97}, "sites": [["Hg", "4e", 0, 0.0092, 0.25], ["Os", "4e", 0, 0.6381, 0.25], ["O", "8f", 0.0985, 0.2665, 0.048], ["O", "8f", 0.1541, 0.4536, 0.7428]], "relaxed_in": "r²SCAN+rVV10", "starting_structure": "a calculated one from the Alexandria database"}, "values": {"magnetic_order": "none", "kind_of_order_is_decided_in_this_method": true, "net_moment_μB_per_formula_unit": 0.0}, "ground_state": {"method": "r²SCAN+rVV10", "program": "dft", "energy_above_hull_meV_per_atom": 97}, "notes_on_the_results": {"notes": ["No lower state came from starting with parallel or opposed spins. The relaxation ended with a net 0.17 μB in its cell of 12 atoms, which counts as only a trace, so the final run had no spin."]}}